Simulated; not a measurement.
{"formula": "ScNb2Pd9", "space_group": "P4/mmm", "property": "Bader charges", "method": {"name": "r²SCAN, with Bader's analysis of the density", "program": "our DFT code", "known_error": "In our tests on over 100 crystals, our DFT code's and VASP's mean charges of an element differed by 0.01 e in the median, and by about 0.3 e at most, in perchlorates, where our DFT code's match a calculation with all the electrons."}, "notes": ["Sites are numbered by element in the order of the structure's list, and are given only where an element's atoms differ by 0.05 e or more.", "A Bader charge is not an oxidation state: in a salt it's usually smaller, and in an alloy it also counts how the atoms share the space.", "Our own script averages the atoms' charges, and gives any maximum of the density on a bond between two like atoms of a non-metal or metalloid to those atoms.", "Electrons between the atoms, as in an electride, count as an atom's unless the density has a maximum there."], "caution": "The crystal's structure or ground state is in some doubt; see the notes after the results.", "values": {"mean_charges_e": {"Sc": 1.67, "Nb": 1.46, "Pd": -0.51}, "charges_of_unlike_sites_e": {"Pd1": -0.6, "Pd2": -0.47, "Pd3": -0.47, "Pd4": -0.53}, "mean_basin_volumes_Å3": {"Sc": 9.9, "Nb": 13.0, "Pd": 16.6}}, "structure": {"cell": {"a": 3.943, "c": 11.908}, "sites": [["Sc", "1a", 0, 0, 0], ["Nb", "2g", 0, 0, 0.3308], ["Pd", "1c", 0.5, 0.5, 0], ["Pd", "2e", 0, 0.5, 0.5], ["Pd", "2h", 0.5, 0.5, 0.3361], ["Pd", "4i", 0, 0.5, 0.1713]], "relaxed_in": "r²SCAN", "starting_structure": "a calculated one from the Alexandria database"}, "ground_state": {"method": "r²SCAN", "program": "our DFT code", "energy_above_hull_meV_per_atom": 60, "magnetic_order": "ferromagnetic", "kind_of_order_is_decided_in_this_method": false}, "notes_on_the_results": {"notes": ["The remaining notes are on the crystal's structure and ground state.", "The magnetic order is undecided, since the lowest states are too close to rank with confidence. DFT often gives a metal weak moments that the real one lacks, so this one's may not be real."]}, "run_times": {"this_property": ["Our DFT code, r²SCAN single point with Bader charges (12 atoms, 648 k-points, spin-polarised): 51 s on 16 vCPUs (Intel Xeon)."]}}